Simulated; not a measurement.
{"formula": "Mn2VO4(OH)", "space_group": "Pnma", "property": "magnetic ordering temperature, exchange couplings and magnons", "method": {"name": "r²SCAN+U (U = 1.7 eV on Mn and 1 eV on V) fit to collinear orders' energies, with a classical Monte Carlo", "program": "The DFT code and UppASD 6.0.2", "known_error": "On oxides and fluorides with a U it was mostly too low, and came within a quarter of the measured ordering temperature for 7 of 9 in our first test but only 1 of 11 in a second, where it gave 0.1 to 2 times the measured one, and it was far too high for a ferromagnetic iodide."}, "notes": ["These values belong to the calculated collinear order, which may well not be the real one, and another order would have others.", "The couplings are from the energies of collinear orders, with the relaxed crystal held. 21 runs were made, in cells of up to 144 atoms. The k-meshes have 8 to 12 points. The order's distortion, which is averaged out of the structure, is left out of these runs too. It lowers the calculated order, so the model can understate that order's stability and its ordering temperature.", "The Curie–Weiss temperature is much rougher than an ordering temperature, and can have the wrong sign where couplings compete.", "A coupling's neighbours are the number of such pairs that an atom of its first site has, on average.", "With the same couplings, quantum spins S would have mean-field and Curie–Weiss temperatures (S + 1)/S times as large as these classical ones.", "With a U the couplings and magnons may still be too strong. Classical spins order too low, which can hide that in the temperature.", "An element's sites are numbered as they come in the structure.", "The remaining notes are on the crystal's structure and ground state.", "In our tests on oxides of divalent Mn or Ni, the gap in r²SCAN with a U was mostly too narrow, by up to 1.8 eV.", "r²SCAN+U can choose the wrong magnetic order, or give one to a crystal that really has none."], "caution": "Some of these results are doubtful; see the notes after them.", "structure": {"cell": {"a": 14.906, "b": 6.094, "c": 9.159}, "sites": [["Mn", "4c", 0.0716, 0.25, 0.0806], ["Mn", "4c", 0.2872, 0.25, 0.1574], ["Mn", "8d", 0.1381, 0.5031, 0.3743], ["V", "4c", 0.0753, 0.25, 0.6861], ["V", "4c", 0.335, 0.25, 0.5257], ["O", "4c", 0.0535, 0.25, 0.3083], ["O", "4c", 0.0994, 0.25, 0.8665], ["O", "4c", 0.253, 0.25, 0.3852], ["O", "4c", 0.2744, 0.25, 0.9259], ["O", "4c", 0.4351, 0.25, 0.4464], ["O", "4c", 0.4615, 0.25, 0.8434], ["O", "8d", 0.1213, 0.0159, 0.609], ["O", "8d", 0.1712, 0.512, 0.1332], ["H", "4c", 0.2124, 0.25, 0.8907], ["H", "4c", 0.4924, 0.25, 0.1564]], "relaxed_in": "r²SCAN+U (U = 1.7 eV on Mn and 1 eV on V)", "starting_structure": "a measured one from the Crystallography Open Database"}, "values": {"curie_temperature_K": null, "mean_field_temperature_K": null, "curie_weiss_temperature_K": -47, "model_keeps_the_order": null, "magnon_bandwidth_meV": null, "mean_spins_with_what_they_induce_μB": {"Mn1": 5.0, "Mn2": 5.0, "Mn3": 5.0}, "chief_couplings": [{"pair": "Mn3–Mn3", "distance_Å": 3.01, "neighbours": 1, "spins": "opposed", "J_meV": -11.3}, {"pair": "Mn3–Mn3", "distance_Å": 3.08, "neighbours": 1, "spins": "opposed", "J_meV": -10.5}, {"pair": "Mn2–Mn3", "distance_Å": 3.2, "neighbours": 2, "spins": "half opposed", "J_meV": -1.1}, {"pair": "Mn2–Mn3", "distance_Å": 3.36, "neighbours": 2, "spins": "half opposed", "J_meV": 1.0}, {"pair": "Mn2–Mn3", "distance_Å": 5.44, "neighbours": 2, "spins": "half opposed", "J_meV": -0.42}, {"pair": "Mn1–Mn3", "distance_Å": 3.26, "neighbours": 2, "spins": "half opposed", "J_meV": -1.2}, {"pair": "Mn1–Mn3", "distance_Å": 4.96, "neighbours": 2, "spins": "half opposed", "J_meV": 0.39}, {"pair": "Mn1–Mn3", "distance_Å": 5.42, "neighbours": 2, "spins": "half opposed", "J_meV": 1.3}, {"pair": "Mn1–Mn2", "distance_Å": 3.29, "neighbours": 1, "spins": "opposed", "J_meV": -1.5}, {"pair": "Mn1–Mn2", "distance_Å": 4.87, "neighbours": 1, "spins": "opposed", "J_meV": -0.5}, {"pair": "Mn1–Mn2", "distance_Å": 5.36, "neighbours": 2, "spins": "opposed", "J_meV": -0.38}]}, "ground_state": {"method": "r²SCAN+U", "program": "dft", "energy_above_hull_meV_per_atom": 2, "magnetic_order": "ferrimagnetic"}, "notes_on_the_results": {"notes": ["They are fitted to E = −Σ J e·e over pairs of unit vectors, so a positive J favours parallel spins. There are 16 couplings, out to 5.5 Å, which take in those of longer bonds. Of the couplings, 5 are too small to tell from none, and taken as none. The fit misses the energies by 0.23 meV per spin, where those energies span 14 meV per spin. So large a misfit could hide weak couplings that matter, so the results are rough.", "All of one atom's couplings add up to: Mn1 +2.80, Mn2 +2.80, Mn3 +21.8 meV. In such a sum each counts as positive where it favours this order. In the model, parallel spins lie 12 meV per spin above this order, with the structure held.", "Cooled in UppASD, the model ends in a spiral or canted state, 0.21 meV per spin below this order. That gain is 3.2% of the cooled state's energy. In that state the Mn2–Mn3 pairs at 3.20 Å that are parallel in this order have a mean cosine of −0.16, and the Mn1–Mn3 pairs at 5.42 Å that are opposed in this order have a mean cosine of +0.16. The gain is under twice what the fit misses its own energies by, so it doesn't show which state is really lower.", "In a classical Monte Carlo (UppASD) the cooled state orders at 6.7 K, against 84 K in mean field. Since that state isn't the collinear order that was calculated, neither of its temperatures is given as a value. Many other orders have almost the same energy, and the order in which the simulated sample began may only be frozen in, so the Monte Carlo's figure is an upper bound.", "The remaining notes are on the crystal's structure and ground state.", "In its magnetic order, a distortion shifts atoms by up to 0.01 Å, which is averaged out in the structure that is given."]}, "run_times": {"this_property": ["r²SCAN+U single point, 21 runs (spin-polarised): from 19 s (72 atoms, 12 k-points) to 4.2 min (144 atoms, 8 k-points) on 16 vCPUs, summing to 21 min.", "UppASD, classical Heisenberg Monte Carlo temperature scan with the model's ground state (16 spins and 72 couplings per cell, supercells of some thousands of spins): 62 s on 16 vCPUs (AMD EPYC).", "Together these used 6.0 vCPU-hours."]}}